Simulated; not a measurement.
{"formula": "Sr2RhPd3Ge4", "space_group": "P-4m2", "property": "electric field gradients and quadrupole couplings", "method": {"name": "r²SCAN", "program": "our DFT code", "known_error": "In our tests on 74 crystals, 83 quadrupole couplings of various elements lay typically 10% from the measured ones, and within 25% four times in five, though small ones can be far off."}, "notes": ["The gradients are for atoms at rest. Vzz is the tensor's principal value of largest size. A coupling is the size of eQVzz/h, for the isotope's tabulated quadrupole moment Q (Stone, IAEA, INDC(NDS)-0833, 2021). A site's number counts its element's sites in the structure's order."], "caution": "Some of these results are doubtful; see the notes after them.", "values": {"sites": {"Sr": {"Vzz_1e21_V_per_m2": 1.0, "asymmetry": 0.58, "isotope": "87Sr", "quadrupole_coupling_size_MHz": 7.34, "highest_NQR_line_MHz": 1.19}, "Rh": {"Vzz_1e21_V_per_m2": -1.91, "asymmetry": 0.0}, "Pd1": {"Vzz_1e21_V_per_m2": 4.84, "asymmetry": 0.0, "isotope": "105Pd", "quadrupole_coupling_size_MHz": 77.2, "highest_NQR_line_MHz": 23.2}, "Pd2": {"Vzz_1e21_V_per_m2": -2.71, "asymmetry": 0.08, "isotope": "105Pd", "quadrupole_coupling_size_MHz": 43.2, "highest_NQR_line_MHz": 12.9}, "Ge1": {"Vzz_1e21_V_per_m2": -11.0, "asymmetry": 0.0, "Vzz_axis": "along c", "isotope": "73Ge", "quadrupole_coupling_size_MHz": 52.3, "highest_NQR_line_MHz": 8.72}, "Ge2": {"Vzz_1e21_V_per_m2": -11.3, "asymmetry": 0.0, "Vzz_axis": "along c", "isotope": "73Ge", "quadrupole_coupling_size_MHz": 53.6, "highest_NQR_line_MHz": 8.94}, "Ge3": {"Vzz_1e21_V_per_m2": 3.2, "asymmetry": 0.35, "Vzz_axis": "at right angles to c", "isotope": "73Ge", "quadrupole_coupling_size_MHz": 15.2, "highest_NQR_line_MHz": 2.5}}}, "structure": {"cell": {"a": 4.305, "c": 10.513}, "sites": [["Sr", "2g", 0, 0.5, 0.2531], ["Rh", "1a", 0, 0, 0], ["Pd", "1b", 0.5, 0.5, 0], ["Pd", "2g", 0, 0.5, 0.6314], ["Ge", "1c", 0.5, 0.5, 0.5], ["Ge", "1d", 0, 0, 0.5], ["Ge", "2g", 0, 0.5, 0.8774]], "relaxed_in": "r²SCAN", "starting_structure": "a calculated one from the Alexandria database"}, "ground_state": {"method": "r²SCAN", "program": "our DFT code", "energy_above_hull_meV_per_atom": 42, "magnetic_order": "none"}, "notes_on_the_results": {"notes": ["At Ge3, a coarser mesh of k-points changes the gradient by 5%.", "By Löwdin's projections, Ge1's p orbital along the axis of Vzz holds 1.09 electrons, and the two across it 0.84 each on average; Ge2's p orbital along the axis of Vzz holds 1.09 electrons, and the two across it 0.83 each on average; Ge3's p orbital along the axis of Vzz holds 0.94 electrons, and the two across it 0.97 each on average. These counts move charge from anions to cations, so they compare only between sites with like neighbours, and to about 0.03 electron. In our tests such counts followed large changes of a gradient, but not always those of about 10%.", "The gradient at Pd1 and Pd2 is what is left of large parts that cancel. In our repeats of gradients over 0.3 × 10²¹ V/m² that passed our other checks, our DFT code's and VASP's sizes differed by over a quarter at 3 of 36 sites of Pd and 12 of 55 of Pt.", "At Sr, Rh, Pd1 and Pd2, a coarser mesh of k-points may change the gradient by up to a quarter, or by 0.04 × 10²¹ V/m² where it is small."]}, "run_times": {"this_property": ["Our DFT code, r²SCAN single point with electric field gradients (10 atoms, 2,000 k-points): 20 s on 16 vCPUs (AMD EPYC).", "Our DFT code, r²SCAN single point with electric field gradients (10 atoms, 968 k-points): 55 s on 4 vCPUs (AMD EPYC).", "Our DFT code, r²SCAN single point (10 atoms, 432 k-points): 39 s on 4 vCPUs (AMD EPYC).", "Together these used 12 vCPU-minutes."]}}